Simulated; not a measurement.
{"formula": "Ni2Cu5Ga", "space_group": "Pbam", "property": "electric field gradients and quadrupole couplings", "method": {"name": "r²SCAN", "program": "our DFT code", "known_error": "In our tests on 74 crystals, 83 quadrupole couplings of various elements lay typically 10% from the measured ones, and within 25% four times in five, though small ones can be far off."}, "notes": ["The gradients are for atoms at rest. Vzz is the tensor's principal value of largest size. A coupling is the size of eQVzz/h, for the isotope's tabulated quadrupole moment Q (Stone, IAEA, INDC(NDS)-0833, 2021). A site's number counts its element's sites in the structure's order.", "The gradient at Ni is less sure than the known error says. In our repeats of gradients over 0.3 × 10²¹ V/m² that passed our other checks, our DFT code's and VASP's sizes differed by over a quarter at 17 of 48 sites of Ni and 12 of 44 of Ir, against 4% of all others."], "caution": "Some of these results are doubtful; see the notes after them.", "values": {"sites": {"Ni": {"Vzz_1e21_V_per_m2": -2.22, "asymmetry": 0.23, "isotope": "61Ni", "quadrupole_coupling_size_MHz": 8.71, "highest_NQR_line_MHz": 4.39}, "Cu1": {"Vzz_1e21_V_per_m2": 3.19, "asymmetry": 0.4, "Vzz_axis": "at 51° to its shortest bond (to Cu)", "isotope": "63Cu", "quadrupole_coupling_size_MHz": 17.0, "highest_NQR_line_MHz": 8.71}, "Cu2": {"Vzz_1e21_V_per_m2": 2.28, "asymmetry": 0.71, "Vzz_axis": "along c", "isotope": "63Cu", "quadrupole_coupling_size_MHz": 12.1, "highest_NQR_line_MHz": 6.56}, "Cu3": {"Vzz_1e21_V_per_m2": 1.8, "asymmetry": 0.39, "Vzz_axis": "at 50° to its shortest bond (to Cu)", "isotope": "63Cu", "quadrupole_coupling_size_MHz": 9.56, "highest_NQR_line_MHz": 4.9}, "Ga": {"Vzz_1e21_V_per_m2": 4.34, "asymmetry": 0.03, "isotope": "69Ga", "quadrupole_coupling_size_MHz": 18.0, "highest_NQR_line_MHz": 8.98}}}, "structure": {"cell": {"a": 5.078, "b": 10.144, "c": 3.542}, "sites": [["Ni", "4g", 0.2314, 0.3793, 0], ["Cu", "2b", 0, 0, 0.5], ["Cu", "4g", 0.2292, 0.13, 0], ["Cu", "4h", 0.022, 0.7515, 0.5], ["Ga", "2d", 0, 0.5, 0.5]], "relaxed_in": "r²SCAN", "starting_structure": "a calculated one from the Alexandria database"}, "ground_state": {"method": "r²SCAN", "program": "our DFT code", "energy_above_hull_meV_per_atom": 32, "magnetic_order": "none"}, "notes_on_the_results": {"notes": ["By Löwdin's projections, Cu1's d orbitals hold 9.76 electrons, and dxy + dx²−y² − (dxz + dyz)/2 − dz² is +0.02, with z along the axis of Vzz; Cu2's d orbitals hold 9.76 electrons, and dxy + dx²−y² − (dxz + dyz)/2 − dz² is 0.00, with z along the axis of Vzz; Cu3's d orbitals hold 9.77 electrons, and dxy + dx²−y² − (dxz + dyz)/2 − dz² is +0.01, with z along the axis of Vzz. These counts move charge from anions to cations, so they compare only between sites with like neighbours, and to about 0.03 electron. A positive imbalance makes Vzz more positive, but uneven p orbitals, which aren't counted, often outweigh it.", "At Ni and Ga, a coarser mesh of k-points may change the gradient by up to a quarter, or by 0.04 × 10²¹ V/m² where it is small."]}, "run_times": {"this_property": ["Our DFT code, r²SCAN single point with electric field gradients, 2 runs (16 atoms): 42 s (512 k-points) and 78 s (1,080 k-points) on 16 vCPUs (Intel Xeon).", "Our DFT code, r²SCAN single point (16 atoms, 512 k-points): 41 s on 16 vCPUs (Intel Xeon).", "Together these used 43 vCPU-minutes."]}}